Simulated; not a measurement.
{"formula": "Ca2NiPaO6", "space_group": "C2/m", "property": "orbital make-up of the electronic states", "method": {"name": "r²SCAN+U (U = 2.4 eV on Ni), with Löwdin's projections of the states", "program": "our DFT code", "known_error": "In our tests on eleven compounds of Cr to Ni, VASP's U, which acts on other orbitals than our DFT code's, gave the d states 1 to 9 points more of the valence edge, in one made the lowest empty state another band's, and moved the d states' centre up by up to 0.4 eV and the anion's p down by up to 0.6 in the five where those were compared, while another choice of orbitals often changes a share by 10 to 60% of itself."}, "notes": ["Our DFT code projects the states on free atoms' orbitals, made orthogonal by Löwdin's method, and our own script averages over energy, so counts and shares are approximate.", "A shell's centre is the mean energy of the middle 80% of its filled states, over all its element's atoms, and its marks are the means around their 10% and 90% points. Its count includes its share of the bonds, so a formally empty shell has one too.", "What a shell has below the lowest energy that is counted, as in the 2s bands of N, O and F, is left out, so its count can be short.", "Energies are from the valence-band top, and states are counted down to −12 eV. A shell may have gaps between its marks, so its centre is a mean and needn't be a level. Weight in a distant band can pull a mark far out, and the centre too.", "The U lowers the filled states of the shell that it acts on and raises the empty ones, so these figures depend on its size.", "In reality the 5f states of Pa are much changed by spin–orbit coupling and by correlation, which are left out, so their figures are only a rough guide.", "The shares of the highest filled and the lowest empty state are means over any states that are degenerate with them. Those within 0.3 eV can differ, since a flatter band nearby can outweigh that state.", "The rest of the states lies in shells that aren't named, such as most elements' outer s, or in no orbital, as between the atoms. Most metals' empty p shells aren't projected on, so their neighbours' counts and shares take in part of that weight.", "The empty d shell of Ca is projected on for the shares, and not for the counts.", "The d shells of Ca and Pa are wide enough to take in part of the neighbours' states, so their weight in the filled states can be too high.", "The remaining notes are on the crystal's structure and ground state.", "Few compounds of Pa have been made, so a missing competing phase is likelier than usual.", "In our tests on oxides, the gap in r²SCAN with a U missed measured ones by 0.5 eV on average, and was about as often too wide as too narrow.", "r²SCAN+U can choose the wrong magnetic order, or give one to a crystal that really has none."], "caution": "The crystal's structure or ground state is in some doubt; see the notes after the results.", "values": {"filled_shells": {"Ni 3d": {"electrons_per_atom": 8.0, "centre_eV": -3.42, "lower_mark_eV": -5.1, "upper_mark_eV": -1.2}, "Pa 6d": {"electrons_per_atom": 1.7, "centre_eV": -3.38, "lower_mark_eV": -5.0, "upper_mark_eV": -2.0}, "Pa 5f": {"electrons_per_atom": 1.6, "centre_eV": -2.0, "lower_mark_eV": -3.8, "upper_mark_eV": -0.7}, "O 2p": {"electrons_per_atom": 4.9, "centre_eV": -2.41, "lower_mark_eV": -4.6, "upper_mark_eV": -0.9}}, "shares_within_0.3_eV_of_the_valence_band_top_percent": {"O 2p": 69, "Ni 3d": 12, "Pa 5f": 10, "Ca 3d": 2, "Pa 6d": 1, "the rest": 7}, "shares_within_0.3_eV_of_the_conduction_band_bottom_percent": {"O 2p": 46, "Ni 3d": 38, "Pa 5f": 7, "Pa 6d": 2, "Ca 3d": 1, "the rest": 7}, "shares_of_the_highest_filled_state_percent": {"O 2p": 70, "Pa 5f": 11, "Ni 3d": 10, "Ca 3d": 2, "the rest": 8}, "shares_of_the_lowest_empty_state_percent": {"O 2p": 43, "Ni 3d": 39, "Pa 5f": 9, "Pa 6d": 2, "the rest": 5}}, "structure": {"cell": {"a": 9.652, "b": 5.552, "c": 5.603, "beta": 121.07}, "sites": [["Ca", "4i", 0.2591, 0, 0.7923], ["Ni", "2a", 0, 0, 0], ["Pa", "2d", 0, 0.5, 0.5], ["O", "4i", 0.255, 0, 0.3708], ["O", "8j", 0.0631, 0.2367, 0.8326]], "relaxed_in": "r²SCAN+U (U = 2.4 eV on Ni)", "starting_structure": "a calculated one from the Alexandria database"}, "ground_state": {"method": "r²SCAN+U", "program": "our DFT code", "energy_above_hull_meV_per_atom": 118, "magnetic_order": "antiferromagnetic"}, "notes_on_the_results": {"notes": ["The remaining notes are on the crystal's structure and ground state.", "The electrons with a U may settle in several states, and this is the lowest that a search found in this cell."]}, "run_times": {"this_property": ["Our DFT code, r²SCAN+U single point with density of states, 2 runs (20 atoms, 6×6×6 k-mesh, 12×12×12 k-mesh for the density of states, spin-polarised): 3.6 to 4.0 min each on 16 vCPUs (Intel Xeon).", "Of these, the runs added for the analysis of the shells (methods run: r²SCAN+U) used 57 vCPU-minutes.", "Of these, the runs added for the analysis of the band edges (methods run: r²SCAN+U) used 64 vCPU-minutes.", "A calculation may also rest on runs that weren't added for it."]}}